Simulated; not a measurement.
{"property": "core-level binding energies and their shifts (XPS)", "surface": "bare GaN(10-10)", "species": "XeF2 (xenon difluoride), adsorbed whole. 1 of its F is bonded to 1 Ga of the surface.", "structure_from": "r²SCAN+rVV10 in our DFT code relaxed it, after a search with a learned potential. It's the lowest structure found in which the adsorbate stays whole, but the search also met a lower product of a reaction. In that functional it lies at -1.06 eV from the clean slab and the free adsorbate.", "series": ["Core levels after adsorption of fluorinating gases on bare GaN(10-10), changing the gas", "Core levels after adsorption of XeF2 on the bare nonpolar faces of hexagonal semiconductors, changing the compound"], "slab": "The slab was cut from the bulk crystal, with 4 bilayers and a bare, relaxed back. The lowest 2 are held. Here its cell has 48 Ga, 48 N, Xe and 2 F in all, on 0.99 nm², which makes 1.01 of the added species per nm².", "definition": "A binding energy is the energy that takes one electron out of that atom's core shell, with the other electrons relaxed and the nuclei held, as in the main line of an X-ray photoelectron spectrum (XPS). It counts from the clean face's vacuum level, with the substrate's own lines held where they are on the clean face, as spectra are aligned in practice. A measured spectrum counts from the sample's Fermi level, and so lies several eV lower, so it's the distances between the lines here, the substrate's included, that compare with one. A shift is this line less the other, so that a positive one is a higher binding energy. Its initial-state part is the change in the depth of the shell's Kohn–Sham level without a hole, and its final-state part is the rest, which is negative where the hole is better screened. Satellites, multiplets and vibrations are left out.", "method": "Plane-wave PAW DFT in VASP 6.6.1, in r²SCAN, HSE06 and PBEsol, all on that one structure, with a cutoff of 450 eV, real-space projectors, Gaussian smearing of 0.05 eV, the Γ point, and the Coulomb kernel cut off across the vacuum. The PAW files are Ga_d, N_GW, Xe_GW and F. Each energy is the difference of two self-consistent total energies, with and without the hole (ΔSCF). The hole is spherical and has no spin, and the rest of the core is frozen. The runs have no spin. The electron leaves the slab. Our own classical correction turns the thin slab, with a hole in every cell, into a thick solid with one hole. It treats the hole as a charge in a layered dielectric (after Komsa and Pasquarello, Phys. Rev. Lett. 110, 095505, 2013), whose permittivity is the slab's own answer to a field in r²SCAN. With a hole the bands' fillings are held, with few or no empty bands, so VASP's warnings of too few bands and of their order are expected. The energy is minimised until a step gains under 3 meV, or for at most 16 steps (twice, if those still gain over 30), in PBEsol from the ground state's orbitals, and then in each other functional from the last one's. That aims at the state which grows out of the ground state, though where the hole pulls an empty level down, electrons can drift into it. Charges are Bader's, from critic2, and count the hole's own. They're only a rough guide to a shift, since a hole makes its atom's basin swell, and the border between two atoms of one element moves easily. So a species' gain of Bader electrons overstates what the hole draws from the slab, most of all where its atom is bonded to the surface. A bond here is a distance within about 0.4 Å of the sum of two covalent radii.", "scale": "The calculation gives only differences, so each functional is made to match one measured line of each element, which no shift depends on: F 1s at 694.31 eV in HF gas (as given by Beach, 1985); Xe 3d5/2 at 676.7 eV in Xe gas (as given by Schippers et al., 2014); Ga 2p3/2 at 1116.4 eV from the Fermi level in gallium (as given by the X-Ray Data Booklet), with HSE06 made to match r²SCAN on GaMe3 gas instead; N 1s at 405.52 eV in NH3 gas (as given by Jana and Herbert, 2023). ", "known_errors": "Our lab check was on OH, water and small molecules on oxides, half of them on TiO₂. r²SCAN missed 14 measured shifts between two lines of one element in one sample by 0.30 eV on average, or 11% of their mean size (HSE06 by 0.31 eV and PBEsol by 0.29 eV), and by 1.1 at most, and had the right sign in 14 of the 14 of 0.2 eV or more. It missed 4 distances between lines of unlike elements by 0.34 eV on average, or 0.16% (HSE06 by 0.26 eV and PBEsol by 0.53 eV), and by 0.5 at most. That met our own marks. It had no case like this one, with such a species on this sort of substrate, so these values' errors may be larger. The scale of Ga is set in a metallic crystal, and carries over to other materials less well. On such scales r²SCAN's binding energies of gases were off from measurements by -0.1 to +0.1 eV for Sn, -1.2 to -0.3 eV for Ti, -1.1 to -0.3 eV for Cr, +0.3 to +0.4 eV for Fe and +0.2 to +0.9 eV for Co (at most 0.3%), and no other element was tested. A distance between such a line and another element's has that error too, and shifts between like compounds should be surer. On the molecules by which we chose the PAW files, r²SCAN's shifts differed on average from those of all-electron PySCF, whose whole core relaxes, by 0.03 eV for F (3%; 8 molecules; 0.01 eV in the final-state part alone), 0.04 eV for Xe (1%; 2 molecules; 0.05 eV in the final-state part alone), 0.04 eV for Ga (2%; 4 molecules; 0.29 eV in the final-state part alone) and 0.04 eV for N (1%; 8 molecules; 0.02 eV in the final-state part alone). In tests on a few insulators and semiconductors, a line moved by 0.03 eV on average and 0.16 at most with the holes twice as far apart, at the same coverage (21 holes, in PBEsol); by 0.03 eV on average and 0.10 at most with a thicker slab (9 holes, in PBEsol); by 0.01 eV on average and 0.08 at most with a finer k-mesh (15 holes, in PBEsol); by 0.03 eV on average and 0.13 at most with a cutoff of 600 eV and exact projectors (9 holes, in r²SCAN). Between our thin slabs of one compound, the distance of the substrate's own lines from each other varies by up to about 0.4 eV (0.7 in SrTiO₃). No shift of a surface species from a free molecule was checked against measurements, and such a one also has the error of the face's vacuum level. The lines are for this coverage, and include the field of the species in the other cells. In three PBEsol tests outside metals, a quarter of the coverage moved a line by 0.14 to 0.37 eV, or 14 to 27% of the species' change to the vacuum level. A line also depends on its structure: bonds 0.02 Å shorter moved one molecule's Hf 4f by 0.22 eV.", "substrate": {"about": "Its own lines are of a hole on one atom near the clean slab's middle, which is only 5 Å under its outermost atoms, moved by their initial-state shifts to the mean of that element's atoms there.", "binding_energy_eV": {"Ga 2p3/2": {"r²SCAN": 1121.56, "HSE06": 1121.52, "PBEsol": 1121.49}, "N 1s": {"r²SCAN": 401.79, "HSE06": 401.79, "PBEsol": 402.08}}, "electronic_permittivity_in_the_slab's_middle_in_r²SCAN": 6.4, "change_of_the_vacuum_level_from_the_clean_face's_in_r²SCAN_eV": -0.2}, "lines": [{"line": "F 1s", "atom": "F1", "which_is": "F in XeF2, bonded to Xe, and to Ga of the surface", "atoms_like_it_with_itself": 1, "bond_lengths_ang": {"Xe": [2.21], "surface Ga": [1.95]}, "height_over_the_clean_face's_outermost_heavy_atom_ang": 1.7, "rerun": "So r²SCAN and HSE06 were run again from r²SCAN's own ground state, which stops sooner, with less of that transfer, and those are the values here. Where a transfer is real, the first value may be the better one. PBEsol's correction for the images takes the new dipole too. At first r²SCAN gave 689.42 eV.", "doubt": "Its energy was slow to settle, probably as electrons drifted into a level that the hole pulls down. So every functional's value may include some or all of that transfer, and a measured line may be split, or lie higher. ", "binding_energy_eV": {"r²SCAN": 689.64, "HSE06": 689.74, "PBEsol": 689.61}, "shifts": [{"from": "free XeF2's F bonded to Xe", "eV": {"r²SCAN": -1.7, "HSE06": -1.48, "PBEsol": -1.86}, "initial-state_part_in_r²SCAN_eV": 0.79, "final-state_part_in_r²SCAN_eV": -2.49}], "in_r²SCAN": {"bader_charge_without_and_with_the_hole_e": [-0.68, -0.03], "species'_gain_of_bader_electrons_with_the_hole": 0.47, "correction_for_the_hole's_images_already_included_eV": 3.12}}, {"line": "Xe 3d5/2", "atom": "Xe2", "which_is": "Xe in XeF2, bonded to 2 F", "atoms_like_it_with_itself": 1, "bond_lengths_ang": {"F": [1.99, 2.21]}, "height_over_the_clean_face's_outermost_heavy_atom_ang": 2.7, "rerun": "So r²SCAN and HSE06 were run again from r²SCAN's own ground state, which stops sooner, with less of that transfer, and those are the values here. Where a transfer is real, the first value may be the better one. PBEsol's correction for the images takes the new dipole too. At first r²SCAN gave 675.45 eV.", "doubt": "Its energy was slow to settle, probably as electrons drifted into a level that the hole pulls down. So every functional's value may include some or all of that transfer, and a measured line may be split, or lie higher. ", "binding_energy_eV": {"r²SCAN": 675.73, "HSE06": 676.2, "PBEsol": 675.52}, "shifts": [{"from": "free XeF2's Xe bonded to 2 F", "eV": {"r²SCAN": -3.88, "HSE06": -3.63, "PBEsol": -3.96}, "initial-state_part_in_r²SCAN_eV": 0.11, "final-state_part_in_r²SCAN_eV": -3.99}], "in_r²SCAN": {"bader_charge_without_and_with_the_hole_e": [1.06, 1.23], "species'_gain_of_bader_electrons_with_the_hole": 0.79, "correction_for_the_hole's_images_already_included_eV": 3.05}}, {"line": "F 1s", "atom": "F3", "which_is": "F in XeF2, bonded to Xe", "atoms_like_it_with_itself": 1, "bond_lengths_ang": {"Xe": [1.99]}, "height_over_the_clean_face's_outermost_heavy_atom_ang": 3.6, "rerun": "So r²SCAN and HSE06 were run again from r²SCAN's own ground state, which stops sooner, with less of that transfer, and those are the values here. Where a transfer is real, the first value may be the better one. PBEsol's correction for the images takes the new dipole too. At first r²SCAN gave 688.06 eV.", "doubt": "Its energy was slow to settle, probably as electrons drifted into a level that the hole pulls down. So every functional's value may include some or all of that transfer, and a measured line may be split, or lie higher. ", "binding_energy_eV": {"r²SCAN": 688.33, "HSE06": 688.59, "PBEsol": 688.29}, "shifts": [{"from": "free XeF2's F bonded to Xe", "eV": {"r²SCAN": -3.01, "HSE06": -2.63, "PBEsol": -3.17}, "initial-state_part_in_r²SCAN_eV": 0.68, "final-state_part_in_r²SCAN_eV": -3.69}], "in_r²SCAN": {"bader_charge_without_and_with_the_hole_e": [-0.55, 0.01], "species'_gain_of_bader_electrons_with_the_hole": 0.77, "correction_for_the_hole's_images_already_included_eV": 3.16}}, {"line": "Ga 2p3/2", "atom": "Ga4", "which_is": "surface Ga bonded to 3 N, and to F of the species", "atoms_like_it_with_itself": 1, "bond_lengths_ang": {"N": [1.83, 1.93, 1.94], "species F": [1.95]}, "height_over_the_clean_face's_outermost_heavy_atom_ang": -0.1, "binding_energy_eV": {"r²SCAN": 1121.88, "HSE06": 1121.94, "PBEsol": 1121.78}, "shifts": [{"from": "the substrate's own line", "eV": {"r²SCAN": 0.32, "HSE06": 0.42, "PBEsol": 0.28}, "initial-state_part_in_r²SCAN_eV": 0.14, "final-state_part_in_r²SCAN_eV": 0.18}], "in_r²SCAN": {"bader_charge_without_and_with_the_hole_e": [1.67, 2.0], "correction_for_the_hole's_images_already_included_eV": 3.11}}], "agreement_of_the_functionals": {"shifts_whose_sign_they_agree_on": 4, "shifts_whose_sign_they_disagree_on": 0, "their_mean_span": "0.35 eV, or 16% of the shifts' mean size"}, "clean_face's_top_atoms'_binding_energies_in_r²SCAN_eV": ["Ga bonded to 3 N, 0.3 Å deep: 1122.21", "Ga bonded to 4 N, 0.8 Å deep: 1121.22"], "structure": {"about": "In Å, with z along the outward normal. The atoms with lines are numbered, and the rest of the species and the slab's nearest atoms follow.", "cell_ang": [[10.845, 0.0, 0.0], [-4.937, 9.095, 0.0], [0.0, 0.0, 23.0]], "atoms": ["F1 0.00 0.00 0.00", "Xe2 1.92 -0.56 0.93", "F3 3.64 -0.94 1.86", "Ga4 -0.35 0.61 -1.82", "N -1.22 2.22 -1.76", "N -1.37 -0.82 -2.61", "N 1.41 0.69 -2.62", "Ga -2.91 2.01 -2.53", "Ga -0.13 3.52 -2.54", "Ga -1.69 -0.23 -4.49", "Ga 1.08 1.28 -4.50", "N 1.25 -2.32 -1.74", "Ga -3.15 -0.86 -1.98", "Ga 2.42 2.17 -2.01", "Ga -0.46 -2.52 -2.52", "Ga 2.34 -1.01 -2.58", "N 4.03 -0.81 -1.73", "N -2.62 1.47 -4.46"]}, "run_times": ["the ground state of a slab in VASP, in PBEsol and then r²SCAN and then HSE06, with its answer to a field (99 atoms): 1,525 s on 16 vCPUs (Intel Xeon).", "a core hole of a slab in VASP, in PBEsol and then r²SCAN and then HSE06, 4 runs (99 atoms): 1,001 to 1,469 s each on 16 vCPUs (AMD EPYC, Intel Xeon).", "a core hole of a slab in VASP, in r²SCAN and then HSE06, 3 runs (99 atoms): 1,656 to 1,949 s each on 16 vCPUs (Intel Xeon)."]}